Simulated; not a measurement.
{"formula": "Sc2Te", "space_group": "Pnma", "property": "surface energy and work function", "of": {"face": "(0 0 1)", "termination": "half a plane of Sc, with Te at 0.24 Å, Sc at 0.93 Å, Te at 1.10 Å, Sc at 1.35 Å, Sc at 1.51 Å, Sc at 1.91 Å, ScTe at 2.29 Å, ScTe at 2.99 Å, Sc at 3.37 Å, Sc at 3.77 Å, Sc at 3.93 Å, Te at 4.18 Å, Sc at 4.35 Å, Te at 5.03 Å, 2 Sc at 5.32 Å and Te at 5.60 Å beneath it as cut"}, "method": {"name": "r²SCAN on a slab", "program": "dft", "known_error": "In our r²SCAN tests, work functions were 0.2 eV too low on average and up to 0.7 (37 faces of 16 crystals), and five elements' mean surface energies within 21% of measurement; compounds' are untested."}, "notes": ["The surface stress is rough: in our test on one face of a metal, it went from 0.8 to 1.9 N/m with the mesh and the thickness.", "The cut leaves half of one plane on each side, and a face that ends in a whole plane can have very different values.", "The cut breaks 20.1 Sc–Te (2.96 to 3.31 Å) and 15.1 Sc–Sc (3.33 to 3.66 Å) bonds per nm², for the two new faces together.", "The slab is bare and stoichiometric. A learned potential (PET-OMat) chose its cut and starting positions, from which r²SCAN relaxed it. A reconstruction may have been missed, and no other thickness was tried.", "The values leave out spin–orbit coupling."], "values": {"surface_energy_J_per_m2": 0.98, "work_function_eV": 3.57, "tensile_surface_stress_averaged_over_directions_N_per_m": 0.5, "outer_atoms_move_out_from_slab_middle_A": {"Sc": -0.32}}, "structure": {"cell": {"a": 20.206, "b": 3.945, "c": 10.707}, "sites": [["Sc", "4c", 0.0091, 0.25, 0.1058], ["Sc", "4c", 0.1072, 0.25, 0.8401], ["Sc", "4c", 0.1642, 0.25, 0.5334], ["Sc", "4c", 0.2716, 0.25, 0.2535], ["Sc", "4c", 0.3633, 0.25, 0.5685], ["Sc", "4c", 0.4683, 0.25, 0.8795], ["Te", "4c", 0.1254, 0.25, 0.2764], ["Te", "4c", 0.2351, 0.25, 0.9685], ["Te", "4c", 0.4248, 0.25, 0.1435]], "relaxed_in": "r²SCAN", "starting_structure": "a calculated one from the Materials Project", "slab": {"atoms": 36, "thickness_A": 10.7, "surface_cell": {"a": 3.94, "b": 20.21, "gamma": 90.0}}}, "ground_state": {"method": "r²SCAN", "program": "dft", "energy_above_hull_meV_per_atom": 0, "magnetic_order": "none"}, "notes_on_the_results": {"notes": ["Another cut of this face gives 1.05 J/m²."]}, "run_times": {"this_property": ["The learned potential PET-OMat, first guess at the structure, which DFT may not use (36 atoms): 10 s on 4 vCPUs (AMD EPYC).", "The learned potential PET-OMat, screening and relaxations of candidate slabs, 4 runs: from 54 s (at most 112 atoms, 1 face) to 5.5 min (at most 112 atoms, 12 faces) on 16 vCPUs (AMD EPYC), summing to 11 min.", "r²SCAN relaxation in a fixed cell, 5 runs (cell with vacuum): from 83 s (36 atoms, 20 k-points, 5 steps) to 5.8 min (72 atoms, 20 k-points, 6 steps) on 16 vCPUs (AMD EPYC), summing to 14 min.", "r²SCAN single point, 8 runs: from 45 s (36 atoms, 42 k-points, cell with vacuum) to 4.3 min (72 atoms, 42 k-points, cell with vacuum) on 16 vCPUs (AMD EPYC), summing to 14 min.", "Together these used 11 vCPU-hours.", "These runs were for 5 cuts of its faces together."]}}